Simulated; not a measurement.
{"formula": "BaSr2Te3", "space_group": "Immm", "property": "dielectric response", "method": {"name": "r²SCAN perturbation theory for the field, and r²SCAN+rVV10 finite displacements for the vibrations, at 0 K", "program": "dft", "known_error": "In our tests against measurements, in r²SCAN, electronic permittivities of main-group and closed-shell compounds were typically 4% too high (65 crystals), and static ones under 20 were 4% off (85, mostly measured at room temperature)."}, "notes": ["The indices and the reflectance, at normal incidence, hold well below the gap and above the vibrations, and the polarisability is by Clausius and Mossotti's relation. A single permittivity is a mean over directions, and the single index and the reflectance follow from the mean electronic permittivity. The principal indices are listed lowest first, and the birefringence is their spread.", "Tensors have x along a and y in the plane of a and b, and a Born tensor is that of the atom at its site's listed position, with a row for each direction of the field. An element's sites are numbered in the structure's order.", "The listed frequencies are harmonic, at Γ and transverse, with each degenerate set given once. Stability away from Γ wasn't calculated.", "The values leave out spin–orbit coupling.", "The remaining notes are on the crystal's structure and ground state.", "The gap in r²SCAN+rVV10 is typically 20 to 30% too narrow, by our tests.", "With spin–orbit coupling a gap in r²SCAN+rVV10 is usually too narrow, so it needn't be nearer the real one than the gap without."], "caution": "The crystal's structure or ground state is in some doubt; see the notes after the results.", "values": {"static_permittivity": 10.7, "electronic_permittivity": 5.38, "ionic_permittivity": 5.35, "refractive_index": 2.32, "principal_refractive_indices": [2.319, 2.32, 2.322], "birefringence": 0.003, "reflectance_below_the_gap": 0.158, "electronic_polarisability_Å3_per_formula_unit": 33.3, "static_permittivity_tensor": [[10.6, 0, 0], [0, 11.0, 0], [0, 0, 10.6]], "electronic_permittivity_tensor": [[5.38, 0, 0], [0, 5.38, 0], [0, 0, 5.39]], "born_charges_e": [{"site": "Ba", "mean": 2.52, "tensor": [[2.46, 0, 0], [0, 2.53, 0], [0, 0, 2.58]]}, {"site": "Sr", "mean": 2.37, "tensor": [[2.4, 0, 0], [0, 2.36, 0], [0, 0, 2.35]]}, {"site": "Te1", "mean": -2.43, "tensor": [[-2.41, 0, 0], [0, -2.49, 0], [0, 0, -2.38]]}, {"site": "Te2", "mean": -2.42, "tensor": [[-2.42, 0, 0], [0, -2.38, 0], [0, 0, -2.45]]}], "infrared_active_frequencies_cm-1": [60, 66, 86, 95, 105, 110, 116, 119, 128], "permittivity_that_each_adds": [0.06, 0.16, 0.25, 0.01, 1.56, 0.48, 1.57, 1.0, 0.26], "other_optical_frequencies_cm-1": [66, 75, 95, 109, 110, 126], "highest_polar_longitudinal_frequency_cm-1": 160}, "structure": {"cell": {"a": 4.791, "b": 6.804, "c": 14.397}, "sites": [["Ba", "2a", 0, 0, 0], ["Sr", "4i", 0, 0, 0.3342], ["Te", "2d", 0.5, 0, 0.5], ["Te", "4j", 0.5, 0, 0.1739]], "relaxed_in": "r²SCAN+rVV10", "starting_structure": "a calculated one from the Alexandria database"}, "ground_state": {"method": "r²SCAN+rVV10", "program": "dft", "energy_above_hull_meV_per_atom": 12, "magnetic_order": "none"}, "notes_on_the_results": {"notes": ["Of the 5.35 that the ions add to the mean permittivity, 1.57 comes from the vibration at 116 cm⁻¹ (kinetic energy 54% Sr and 41% Te), 1.56 from that at 105 cm⁻¹ (64% Sr and 36% Te) and 1.00 from that at 119 cm⁻¹ (73% Sr and 25% Te). The lowest vibration that adds 0.1 or more is at 66 cm⁻¹ (56% Te and 37% Ba), and adds 0.16. The polar vibrations' mean frequency, weighted by what each adds and taken over inverse squares, is 108 cm⁻¹.", "The lowest optical vibration's kinetic energy is 57% Te, 33% Ba and 10% Sr, and the highest one's 52% Te and 47% Ba.", "The structure's symmetry forbids piezoelectricity.", "The remaining notes are on the crystal's structure and ground state.", "Another structure of this formula, one from OQMD in space group P-3m1, lies 6 meV per atom below the crystal."]}, "run_times": {"this_property": ["r²SCAN+rVV10 finite-difference Γ-point phonons with their ground state (6 atoms, 64 k-points): 17 s on 16 vCPUs (AMD EPYC).", "r²SCAN DFPT permittivity and Born charges with their ground state (6 atoms, 64 k-points, further k-points of its own for the field's response): 18 s on 16 vCPUs (AMD EPYC).", "Together these used 9.3 vCPU-minutes."]}}